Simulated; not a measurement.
{"formula": "K3Np2O7", "space_group": "P-1", "property": "electric field gradients and quadrupole couplings", "method": {"name": "r²SCAN+U (U = 1 eV on Np)", "program": "dft", "known_error": "In our tests on 74 crystals, none a known magnet or with a U, 83 quadrupole couplings lay typically 10% from the measured ones, but small ones can be far off, and in four salts with nearly degenerate d orbitals Fe's Mössbauer splittings were mostly 1.6 to 3 times too large."}, "notes": ["The gradients are for atoms at rest. Vzz is the tensor's principal value of largest size. A coupling is the size of eQVzz/h, for the isotope's tabulated quadrupole moment Q (Stone, IAEA, INDC(NDS)-0833, 2021). A site's number counts its element's sites in the structure's order.", "Spin–orbit coupling is left out, which can move the gradients at and beside Np. In our tests it moved some heavy elements' by next to nothing, and Bi's in Bi₂Se₃ by over half.", "The gradients are those of the magnetic state, whose order, uneven filling of the orbitals or slight distortion can give a site a gradient or an asymmetry that the structure's symmetry forbids. Where it makes a site's atoms differ, the largest is given. An NQR line leaves out the hyperfine field of that order, which would split it.", "The remaining notes are on the crystal's structure and ground state.", "The ground state's moments on neptunium are the spins alone, without the orbital moments that spin–orbit coupling brings. The real moments on neptunium, and their order, may be quite different, or they may vanish.", "With spin–orbit coupling a gap in r²SCAN+U is usually too narrow, so it needn't be nearer the real one than the gap without.", "r²SCAN+U can choose the wrong magnetic order, or give one to a crystal that really has none.", "With a U, an order of the f orbitals can distort a crystal far more than it really does."], "caution": "The crystal's structure or ground state is in some doubt; see the notes after the results.", "values": {"sites": {"K1": {"Vzz_1e21_V_per_m2": -1.03, "asymmetry": 0.77, "Vzz_axis": "towards a neighbouring O", "isotope": "39K", "quadrupole_coupling_size_MHz": 1.51, "highest_NQR_line_MHz": 0.824}, "K2": {"Vzz_1e21_V_per_m2": -0.21, "asymmetry": 0.16, "Vzz_axis": "at 41° to its shortest bond (to O)", "isotope": "39K", "quadrupole_coupling_size_MHz": 0.304, "highest_NQR_line_MHz": 0.153}, "K3": {"Vzz_1e21_V_per_m2": -1.58, "asymmetry": 0.47, "Vzz_axis": "towards a neighbouring O", "isotope": "39K", "quadrupole_coupling_size_MHz": 2.3, "highest_NQR_line_MHz": 1.19}, "Np1": {"Vzz_1e21_V_per_m2": null}, "Np2": {"Vzz_1e21_V_per_m2": null}, "O1": {"Vzz_1e21_V_per_m2": 1.8, "asymmetry": 0.09, "isotope": "17O", "quadrupole_coupling_size_MHz": 1.11, "highest_NQR_line_MHz": 0.334}, "O2": {"Vzz_1e21_V_per_m2": 2.95, "asymmetry": 0.35, "isotope": "17O", "quadrupole_coupling_size_MHz": 1.83, "highest_NQR_line_MHz": 0.535}, "O3": {"Vzz_1e21_V_per_m2": 3.01, "asymmetry": 0.4, "isotope": "17O", "quadrupole_coupling_size_MHz": 1.87, "highest_NQR_line_MHz": 0.544}, "O4": {"Vzz_1e21_V_per_m2": 4.68, "asymmetry": 0.01, "isotope": "17O", "quadrupole_coupling_size_MHz": 2.9, "highest_NQR_line_MHz": 0.869}, "O5": {"Vzz_1e21_V_per_m2": 3.04, "asymmetry": 0.39, "isotope": "17O", "quadrupole_coupling_size_MHz": 1.88, "highest_NQR_line_MHz": 0.549}, "O6": {"Vzz_1e21_V_per_m2": 3.03, "asymmetry": 0.41, "isotope": "17O", "quadrupole_coupling_size_MHz": 1.88, "highest_NQR_line_MHz": 0.546}, "O7": {"Vzz_1e21_V_per_m2": 1.6, "asymmetry": 0.06, "isotope": "17O", "quadrupole_coupling_size_MHz": 0.992, "highest_NQR_line_MHz": 0.297}}}, "structure": {"cell": {"a": 6.091, "b": 6.093, "c": 11.276, "alpha": 89.87, "beta": 74.49, "gamma": 89.97}, "sites": [["K", "2i", 0.0592, 0.2487, 0.3793], ["K", "2i", 0.2506, 0.2504, 0], ["K", "2i", 0.438, 0.2491, 0.6204], ["Np", "2i", 0.1526, 0.7503, 0.1946], ["Np", "2i", 0.3484, 0.7496, 0.8035], ["O", "2i", 0.0574, 0.7543, 0.371], ["O", "2i", 0.1042, 0.9897, 0.8106], ["O", "2i", 0.1065, 0.5102, 0.8096], ["O", "2i", 0.2518, 0.7471, 0.0085], ["O", "2i", 0.4117, 0.4907, 0.194], ["O", "2i", 0.414, 0.0115, 0.1927], ["O", "2i", 0.4339, 0.7511, 0.6232]], "relaxed_in": "r²SCAN+U (U = 1 eV on Np)", "starting_structure": "a calculated one from the Alexandria database"}, "ground_state": {"method": "r²SCAN+U", "program": "dft", "energy_above_hull_meV_per_atom": 32, "magnetic_order": "antiferromagnetic"}, "notes_on_the_results": {"notes": ["In 10²¹ V/m², Vzz comes out as +18.6 (asymmetry 0.17) at Np1 and +15.7 (asymmetry 0.08) at Np2. That isn't given as a value, since the f shell may be partly filled, and this calculation can't be relied on for which of its orbitals are filled.", "The remaining notes are on the crystal's structure and ground state.", "The crystal's structure is within 0.1 Å of space group Cmcm.", "The crystal's relaxation began in space group I4/mmm with 12 atoms in the primitive cell, and didn't keep that symmetry.", "The electrons with a U may settle in several states, and this is the lowest that a search found in this cell."]}, "run_times": {"this_property": ["r²SCAN+U single point with electric field gradients (24 atoms, 96 k-points, spin-polarised): 5.2 min on 16 vCPUs (Intel Xeon)."]}}